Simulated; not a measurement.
{"material": "Ta₃B₄ on O-terminated diamond(001)", "family": "contacts to diamond", "design": {"semiconductor": "diamond", "face": "(001)", "contact": "Ta3B4", "termination": "O"}, "name": "Ta₃B₄ on O-terminated diamond(001)", "semiconductor": "diamond", "semiconductor_face": "(001)", "contact": "Ta3B4", "contact_structure": "relaxed from COD 1511517", "contact_space_group": "Immm", "spin": "none, so any magnetic order is left out", "terminating_element": "O", "segregated_element": null, "method": "Periodic cells of alternating semiconductor and contact, each with two interfaces and its own orientation of the contact, which takes the strain. The learned potential PET-MAD chose each cell's endings and arrangement. Our DFT code then relaxed all but the semiconductor's middle in r²SCAN (PAW, 480 eV). A barrier joins r²SCAN's Fermi level to the bulk's HSE06 band edges through the electrostatic potential in that middle, with spin–orbit coupling in the valence edge. It and the interface energy are means of the cell's two interfaces. The interface energy is against the bulk semiconductor and the strained contact, whose strain energy is the learned potential's, at the chemical potentials given, which are in the middle of any range that is left free, and against the pure element for any added atoms. That with no reservoir has each cell at the potentials that favour it least, of those that the two crystals allow. A relaxation has settled once its forces are under 0.12 eV/Å and the next step promises under 0.03 eV, or once they are under 0.35 eV/Å and two steps have gained under 0.03 eV.", "check_against_measurements": {"summary": "This method failed its comparison with measurements on such contacts. Against published hole barriers of 38 contacts on bare or terminated diamond, it was 0.62 eV off (root mean square), and 0.31 eV too high on average. The difference between two contacts or terminations was 0.66 eV off, which ties with the 0.67 eV of predicting none. Compounds and interface energies are unchecked. That comparison came before terminated faces were made to keep their order, and a rerun of most of those cases was no better. The calculated gap is 5.30 eV, against a measured 5.47 (as quoted by Baumann and Nemanich, Journal of Applied Physics 83, 2072, 1998). So these values are this method's, and aren't known to be a real contact's.", "properties": {}}, "notes": ["with one cell, the barrier is that of the arrangement found, and another search could give a different one", "the interface energy includes the added atoms' binding, against their own gas or crystal, so it can be negative", "every interface is clean and at 0 K; the search lets the outer 3 to 4 Å of each crystal mix, which for a reactive metal can take up most or all of the contact, as that may be only 11 Å thick", "the search is short and can miss the lowest arrangement, and the barriers have no image lowering or band bending", "the k-mesh is shifted to leave out the zone's centre, so states at a band's very edge aren't sampled; a negative barrier means that the Fermi level lies in the band, and its size is rough", "VASP supplied the band edges' small steps from the k-mesh to the true extrema, and the spin–orbit shift", "each face has one terminating atom for each of its outer atoms, and the search favoured arrangements that keep that layer on it under the contact"], "electron_barrier_eV": 3.54, "hole_barrier_eV": 1.75, "hse06_band_gap_eV": 5.3, "interface_energy_J_per_m2": -2.99, "interface_energy_with_no_reservoir_J_per_m2": -2.23, "values_are": "means over the cells", "cells_without_a_result": 0, "barrier_standard_error_eV": 0.52, "barrier_standard_error_is": "from the 0.52 eV by which such a contact's cells usually scatter", "chemical_potentials_against_the_elements_eV": {"C": 0.0, "Ta": -0.96, "B": -0.72}, "cells": [{"contact_face": "(001)", "contact_strains_percent": [1.6, -3.1], "area_angstrom2": 50.7, "formula": "C152B40O16Ta35", "electron_barrier_eV": 3.54, "hole_barrier_eV": 1.75, "interface_energy_J_per_m2": -2.99, "rough_electron_barriers_at_the_semiconductors_upper_and_lower_faces_from_the_field_in_its_middle_eV": [3.31, 3.78], "k_mesh": [4, 4, 1], "largest_force_eV_per_angstrom": 0.204, "relaxation_settled": true, "thickest_mixed_layer_angstrom": 0.0, "contact_atoms": 75, "contact_atoms_over_3.6_angstrom_from_the_semiconductors": 65, "structure_from_the_learned_potential": {"lattice_angstrom": [[5.035, 5.035, 0.0], [-5.035, 5.035, 0.0], [-2.586, -1.427, 35.704]], "species": ["Ta", "Ta", "Ta", "Ta", "Ta", "B", "B", "B", "B", "B", "B", "B", "B", "B", "B", "Ta", "Ta", "Ta", "Ta", "Ta", "O", "O", "O", "O", "O", "O", "O", "O", "C", "C", "C", "C", "C", "C", "C", "C", "C", "C", "C", "C", "C", "C", "C", "C", "C", "C", "C", "C", "C", "C", "C", "C", "C", "C", "C", "C", "C", "C", "C", "C", "C", "C", "C", "C", "C", "C", "C", "C", "C", "C", "C", "C", "C", "C", "C", "C", "C", "C", "C", "C", "C", "C", "C", "C", "C", "C", "C", "C", "C", "C", "C", "C", "C", "C", "C", "C", "C", "C", "C", "C", "C", "C", "C", "C", "C", "C", "C", "C", "C", "C", "C", "C", "C", "C", "C", "C", "C", "C", "C", "C", "C", "C", "C", "C", "C", "C", "C", "C", "C", "C", "C", "C", "C", "C", "C", "C", "C", "C", "C", "C", "C", "C", "C", "C", "C", "C", "C", "C", "C", "C", "C", "C", "C", "C", "C", "C", "C", "C", "C", "C", "C", "C", "C", "C", "C", "C", "C", "C", "C", "C", "C", "C", "C", "C", "C", "C", "C", "C", "C", "C", "O", "O", "O", "O", "O", "O", "O", "O", "Ta", "Ta", "Ta", "Ta", "Ta", "B", "B", "B", "B", "B", "B", "B", "B", "B", "B", "Ta", "Ta", "Ta", "Ta", "Ta", "Ta", "Ta", "Ta", "Ta", "Ta", "B", "B", "B", "B", "B", "B", "B", "B", "B", "B", "Ta", "Ta", "Ta", "Ta", "Ta", "B", "B", "B", "B", "B", "B", "B", "B", "B", "B", "Ta", "Ta", "Ta", "Ta", "Ta"], "cartesian_positions_angstrom": [[3.266, 4.779, -12.54], [-0.757, 2.761, -12.539], [1.255, 8.805, -12.534], [-2.776, 6.79, -12.525], [0.251, 5.785, -12.524], [2.293, 6.786, -11.799], [0.217, 0.753, -11.798], [-1.771, 4.784, -11.759], [-0.755, 7.791, -11.758], [1.255, 3.768, -11.755], [-2.27, 3.282, -10.865], [-0.254, 9.29, -10.864], [1.743, 5.273, -10.838], [0.771, 2.261, -10.838], [-1.261, 6.287, -10.827], [0.864, 7.276, -9.896], [-3.383, 5.292, -9.901], [2.806, 3.297, -9.866], [-0.289, 4.242, -9.868], [-1.258, 1.252, -9.752], [-0.242, 2.649, -8.46], [2.752, 4.898, -8.46], [-2.21, 4.855, -8.419], [-0.31, 7.732, -8.419], [2.376, 7.342, -8.368], [0.146, 0.21, -8.368], [2.258, 2.384, -8.226], [0.257, 5.163, -8.228], [-0.501, 2.552, -7.101], [3.024, 5.004, -7.102], [-2.012, 5.008, -7.075], [-0.514, 7.574, -7.074], [-2.148, 2.479, -7.064], [4.671, 5.074, -7.064], [-0.376, 5.064, -7.008], [-2.149, 7.526, -7.008], [-0.082, 1.278, -6.252], [-2.439, 3.766, -6.255], [2.601, 6.276, -6.254], [-0.074, 8.821, -6.256], [-0.086, 3.777, -6.244], [2.606, 3.774, -6.243], [-0.084, 6.308, -6.229], [-2.432, 6.281, -6.226], [-3.774, 3.778, -5.432], [1.262, 1.255, -5.422], [1.259, 6.3, -5.426], [1.258, 3.772, -5.428], [-1.258, 1.257, -5.278], [-1.264, 3.766, -5.268], [3.782, 3.79, -5.269], [-1.252, 6.292, -5.255], [-3.782, 5.033, -4.497], [1.267, 7.555, -4.496], [1.256, 5.037, -4.502], [1.267, 2.518, -4.496], [-1.261, 2.512, -4.412], [3.776, 5.036, -4.409], [-1.259, 7.557, -4.41], [-1.259, 5.031, -4.405], [0.0, 0.0, -3.561], [0.0, 2.518, -3.561], [-2.518, 2.518, -3.561], [-2.518, 5.036, -3.561], [2.518, 2.518, -3.561], [2.518, 5.036, -3.561], [0.0, 5.036, -3.561], [0.0, 7.553, -3.561], [0.0, 1.259, -2.67], [0.0, 3.777, -2.67], [-2.518, 3.777, -2.67], [-2.518, 6.294, -2.67], [2.518, 3.777, -2.67], [2.518, 6.294, -2.67], [0.0, 6.294, -2.67], [0.0, 8.812, -2.67], [-3.777, 3.777, -1.78], [1.259, 1.259, -1.78], [-1.259, 1.259, -1.78], [-1.259, 3.777, -1.78], [-1.259, 6.294, -1.78], [3.777, 3.777, -1.78], [1.259, 3.777, -1.78], [1.259, 6.294, -1.78], [-3.777, 5.036, -0.89], [1.259, 2.518, -0.89], [-1.259, 2.518, -0.89], [-1.259, 5.036, -0.89], [-1.259, 7.553, -0.89], [3.777, 5.036, -0.89], [1.259, 5.036, -0.89], [1.259, 7.553, -0.89], [-2.518, 2.518, 0.0], [-2.518, 5.036, 0.0], [0.0, 0.0, 0.0], [0.0, 2.518, 0.0], [0.0, 5.036, 0.0], [0.0, 7.553, 0.0], [2.518, 2.518, 0.0], [2.518, 5.036, 0.0], [-2.518, 3.777, 0.89], [-2.518, 6.294, 0.89], [0.0, 1.259, 0.89], [0.0, 3.777, 0.89], [0.0, 6.294, 0.89], [0.0, 8.812, 0.89], [2.518, 3.777, 0.89], [2.518, 6.294, 0.89], [-1.259, 1.259, 1.78], [-1.259, 3.777, 1.78], [-3.777, 3.777, 1.78], [1.259, 1.259, 1.78], [1.259, 3.777, 1.78], [1.259, 6.294, 1.78], [-1.259, 6.294, 1.78], [3.777, 3.777, 1.78], [-1.259, 2.518, 2.67], [-1.259, 5.036, 2.67], [-3.777, 5.036, 2.67], [1.259, 2.518, 2.67], [1.259, 5.036, 2.67], [1.259, 7.553, 2.67], [-1.259, 7.553, 2.67], [3.777, 5.036, 2.67], [0.0, 0.0, 3.561], [0.0, 2.518, 3.561], [-2.518, 2.518, 3.561], [-2.518, 5.036, 3.561], [2.518, 2.518, 3.561], [2.518, 5.036, 3.561], [0.0, 5.036, 3.561], [0.0, 7.553, 3.561], [-2.517, 6.284, 4.448], [-2.52, 3.784, 4.451], [2.518, 6.287, 4.45], [-0.007, 6.282, 4.45], [0.003, 3.787, 4.452], [-0.004, 1.253, 4.452], [2.515, 3.784, 4.448], [-0.009, 8.826, 4.452], [-1.259, 3.792, 5.338], [1.249, 6.293, 5.335], [-3.771, 6.278, 5.336], [3.774, 6.278, 5.34], [1.272, 3.792, 5.345], [1.244, 8.826, 5.337], [-1.263, 6.289, 5.338], [3.771, 3.785, 5.35], [-1.273, 2.513, 6.164], [1.267, 2.513, 6.184], [1.234, 7.561, 6.189], [-1.259, 7.552, 6.201], [1.263, 5.051, 6.264], [-3.793, 5.035, 6.271], [-1.264, 5.041, 6.259], [3.763, 5.04, 6.286], [0.003, 2.499, 7.013], [2.488, 7.55, 7.019], [-2.494, 7.555, 7.07], [-0.031, 7.549, 7.079], [0.016, 5.032, 7.163], [-2.54, 5.04, 7.167], [2.507, 5.053, 7.209], [-0.01, 0.02, 7.207], [-0.013, 3.724, 7.961], [-2.548, 3.737, 7.99], [-2.508, 6.341, 8.012], [0.008, 6.324, 8.015], [-0.015, 8.761, 8.022], [2.503, 6.402, 8.038], [2.501, 3.732, 8.037], [0.006, 1.362, 8.05], [-1.276, 3.34, 8.538], [-1.263, 1.862, 8.822], [1.222, 3.332, 8.839], [1.29, 1.679, 8.843], [1.257, 6.72, 8.851], [1.225, 8.375, 8.858], [-1.236, 6.308, 8.908], [-1.283, 8.736, 8.914], [-1.252, 7.514, 9.669], [-1.204, 5.343, 9.865], [3.723, 4.628, 9.886], [1.058, 3.68, 10.145], [-3.671, 6.255, 10.15], [1.215, 8.791, 10.166], [1.333, 6.312, 10.179], [-1.261, 1.966, 10.255], [2.173, 7.752, 11.644], [-0.736, 8.93, 11.681], [1.196, 4.892, 11.691], [-1.929, 5.837, 11.691], [0.221, 1.864, 11.69], [-0.854, 3.866, 12.564], [0.138, 6.876, 12.599], [2.234, 2.85, 12.607], [3.216, 5.815, 12.618], [-3.849, 4.861, 12.631], [-0.328, 5.363, 13.53], [2.702, 4.347, 13.546], [-1.341, 2.334, 13.551], [0.692, 8.382, 13.574], [-3.351, 6.373, 13.609], [0.674, 3.348, 14.298], [-2.335, 4.354, 14.305], [1.69, 6.37, 14.311], [-1.331, 7.374, 14.31], [4.712, 5.361, 14.32], [-1.333, 2.342, 16.142], [-0.325, 5.361, 16.14], [-3.345, 6.371, 16.143], [0.682, 8.383, 16.145], [2.694, 4.356, 16.144], [1.688, 6.369, 16.874], [-2.34, 4.356, 16.874], [4.71, 5.362, 16.876], [-1.332, 7.376, 16.874], [0.681, 3.348, 16.872], [2.193, 7.878, 17.85], [-1.835, 5.864, 17.849], [0.178, 1.836, 17.849], [-0.829, 8.885, 17.85], [1.184, 4.857, 17.848], [-3.849, 4.858, 18.742], [2.193, 2.844, 18.742], [-0.828, 3.851, 18.741], [3.2, 5.866, 18.741], [0.179, 6.872, 18.741], [2.192, 7.881, 19.633], [-1.837, 5.866, 19.633], [0.177, 1.836, 19.632], [-0.829, 8.887, 19.633], [1.185, 4.858, 19.632], [-2.339, 4.356, 20.61], [-1.333, 7.377, 20.609], [0.681, 3.347, 20.609], [4.709, 5.362, 20.61], [1.689, 6.371, 20.609], [0.683, 8.385, 21.34], [-3.348, 6.37, 21.34], [-1.333, 2.342, 21.338], [2.695, 4.356, 21.336], [-0.325, 5.363, 21.336]]}, "structure_relaxed_in_r2scan": {"lattice_angstrom": [[5.035, 5.035, 0.0], [-5.035, 5.035, 0.0], [-2.593, -1.427, 35.719]], "species": ["Ta", "Ta", "Ta", "Ta", "Ta", "B", "B", "B", "B", "B", "B", "B", "B", "B", "B", "Ta", "Ta", "Ta", "Ta", "Ta", "O", "O", "O", "O", "O", "O", "O", "O", "C", "C", "C", "C", "C", "C", "C", "C", "C", "C", "C", "C", "C", "C", "C", "C", "C", "C", "C", "C", "C", "C", "C", "C", "C", "C", "C", "C", "C", "C", "C", "C", "C", "C", "C", "C", "C", "C", "C", "C", "C", "C", "C", "C", "C", "C", "C", "C", "C", "C", "C", "C", "C", "C", "C", "C", "C", "C", "C", "C", "C", "C", "C", "C", "C", "C", "C", "C", "C", "C", "C", "C", "C", "C", "C", "C", "C", "C", "C", "C", "C", "C", "C", "C", "C", "C", "C", "C", "C", "C", "C", "C", "C", "C", "C", "C", "C", "C", "C", "C", "C", "C", "C", "C", "C", "C", "C", "C", "C", "C", "C", "C", "C", "C", "C", "C", "C", "C", "C", "C", "C", "C", "C", "C", "C", "C", "C", "C", "C", "C", "C", "C", "C", "C", "C", "C", "C", "C", "C", "C", "C", "C", "C", "C", "C", "C", "C", "C", "C", "C", "C", "C", "O", "O", "O", "O", "O", "O", "O", "O", "Ta", "Ta", "Ta", "Ta", "Ta", "B", "B", "B", "B", "B", "B", "B", "B", "B", "B", "Ta", "Ta", "Ta", "Ta", "Ta", "Ta", "Ta", "Ta", "Ta", "Ta", "B", "B", "B", "B", "B", "B", "B", "B", "B", "B", "Ta", "Ta", "Ta", "Ta", "Ta", "B", "B", "B", "B", "B", "B", "B", "B", "B", "B", "Ta", "Ta", "Ta", "Ta", "Ta"], "cartesian_positions_angstrom": [[3.268, 4.783, -12.543], [-0.748, 2.77, -12.545], [1.26, 8.811, -12.546], [-2.771, 6.799, -12.524], [0.252, 5.79, -12.521], [2.285, 6.8, -11.801], [0.233, 0.754, -11.8], [-1.774, 4.791, -11.726], [-0.744, 7.797, -11.725], [1.26, 3.776, -11.763], [-2.263, 3.275, -10.848], [-0.252, 9.313, -10.846], [1.757, 5.276, -10.826], [0.763, 2.277, -10.828], [-1.26, 6.294, -10.809], [0.866, 7.26, -9.874], [-3.382, 5.329, -9.875], [2.815, 3.322, -9.866], [-0.294, 4.234, -9.866], [-1.258, 1.258, -9.812], [-0.26, 2.647, -8.459], [2.782, 4.909, -8.458], [-2.21, 4.838, -8.404], [-0.307, 7.754, -8.406], [2.35, 7.358, -8.348], [0.167, 0.197, -8.347], [2.265, 2.387, -8.228], [0.254, 5.173, -8.229], [-0.513, 2.558, -7.102], [3.036, 4.996, -7.102], [-2.009, 5.003, -7.066], [-0.505, 7.587, -7.067], [-2.158, 2.48, -7.059], [4.68, 5.073, -7.055], [-0.371, 5.071, -7.007], [-2.143, 7.519, -7.007], [-0.075, 1.285, -6.25], [-2.446, 3.762, -6.246], [2.597, 6.27, -6.252], [-0.067, 8.826, -6.245], [-0.082, 3.784, -6.241], [2.603, 3.77, -6.241], [-0.077, 6.318, -6.226], [-2.436, 6.273, -6.225], [-3.775, 3.776, -5.423], [1.261, 1.263, -5.421], [1.262, 6.29, -5.421], [1.26, 3.778, -5.427], [-1.257, 1.259, -5.271], [-1.263, 3.768, -5.263], [3.784, 3.786, -5.263], [-1.257, 6.294, -5.25], [-3.784, 5.037, -4.499], [1.266, 7.552, -4.498], [1.252, 5.034, -4.496], [1.264, 2.521, -4.498], [-1.261, 2.516, -4.41], [3.778, 5.038, -4.409], [-1.258, 7.557, -4.406], [-1.258, 5.032, -4.405], [0.0, 0.0, -3.561], [0.0, 2.518, -3.561], [-2.518, 2.518, -3.561], [-2.518, 5.036, -3.561], [2.518, 2.518, -3.561], [2.518, 5.036, -3.561], [0.0, 5.036, -3.561], [0.0, 7.553, -3.561], [0.0, 1.259, -2.67], [0.0, 3.777, -2.67], [-2.518, 3.777, -2.67], [-2.518, 6.294, -2.67], [2.518, 3.777, -2.67], [2.518, 6.294, -2.67], [0.0, 6.294, -2.67], [0.0, 8.812, -2.67], [-3.777, 3.777, -1.78], [1.259, 1.259, -1.78], [-1.259, 1.259, -1.78], [-1.259, 3.777, -1.78], [-1.259, 6.294, -1.78], [3.777, 3.777, -1.78], [1.259, 3.777, -1.78], [1.259, 6.294, -1.78], [-3.777, 5.036, -0.89], [1.259, 2.518, -0.89], [-1.259, 2.518, -0.89], [-1.259, 5.036, -0.89], [-1.259, 7.553, -0.89], [3.777, 5.036, -0.89], [1.259, 5.036, -0.89], [1.259, 7.553, -0.89], [-2.518, 2.518, 0.0], [-2.518, 5.036, 0.0], [0.0, 0.0, 0.0], [0.0, 2.518, 0.0], [0.0, 5.036, 0.0], [0.0, 7.553, 0.0], [2.518, 2.518, 0.0], [2.518, 5.036, 0.0], [-2.518, 3.777, 0.89], [-2.518, 6.294, 0.89], [0.0, 1.259, 0.89], [0.0, 3.777, 0.89], [0.0, 6.294, 0.89], [0.0, 8.812, 0.89], [2.518, 3.777, 0.89], [2.518, 6.294, 0.89], [-1.259, 1.259, 1.78], [-1.259, 3.777, 1.78], [-3.777, 3.777, 1.78], [1.259, 1.259, 1.78], [1.259, 3.777, 1.78], [1.259, 6.294, 1.78], [-1.259, 6.294, 1.78], [3.777, 3.777, 1.78], [-1.259, 2.518, 2.67], [-1.259, 5.036, 2.67], [-3.777, 5.036, 2.67], [1.259, 2.518, 2.67], [1.259, 5.036, 2.67], [1.259, 7.553, 2.67], [-1.259, 7.553, 2.67], [3.777, 5.036, 2.67], [0.0, 0.0, 3.561], [0.0, 2.518, 3.561], [-2.518, 2.518, 3.561], [-2.518, 5.036, 3.561], [2.518, 2.518, 3.561], [2.518, 5.036, 3.561], [0.0, 5.036, 3.561], [0.0, 7.553, 3.561], [-2.516, 6.283, 4.448], [-2.521, 3.786, 4.451], [2.513, 6.284, 4.446], [0.0, 6.284, 4.448], [0.004, 3.786, 4.451], [0.003, 1.249, 4.45], [2.523, 3.788, 4.452], [-0.004, 8.824, 4.454], [-1.258, 3.781, 5.335], [1.253, 6.288, 5.338], [-3.769, 6.286, 5.338], [3.773, 6.28, 5.333], [1.273, 3.79, 5.34], [1.247, 8.826, 5.345], [-1.258, 6.286, 5.338], [3.777, 3.791, 5.351], [-1.257, 2.506, 6.174], [1.277, 2.516, 6.188], [1.241, 7.552, 6.194], [-1.258, 7.554, 6.2], [1.265, 5.046, 6.267], [-3.782, 5.047, 6.274], [-1.258, 5.035, 6.262], [3.774, 5.044, 6.288], [0.02, 2.501, 7.021], [2.502, 7.544, 7.025], [-2.488, 7.555, 7.076], [-0.03, 7.55, 7.08], [0.021, 5.032, 7.173], [-2.533, 5.038, 7.177], [2.511, 5.058, 7.21], [0.001, 0.019, 7.21], [0.004, 3.714, 7.964], [-2.538, 3.723, 7.987], [-2.511, 6.338, 8.026], [0.01, 6.325, 8.035], [-0.014, 8.766, 8.03], [2.523, 6.396, 8.046], [2.506, 3.735, 8.039], [0.011, 1.354, 8.057], [-1.264, 3.352, 8.586], [-1.251, 1.873, 8.836], [1.228, 3.345, 8.852], [1.289, 1.69, 8.856], [1.272, 6.711, 8.859], [1.234, 8.364, 8.849], [-1.24, 6.323, 8.921], [-1.281, 8.75, 8.915], [-1.258, 7.534, 9.692], [-1.206, 5.343, 9.864], [3.717, 4.649, 9.876], [1.056, 3.684, 10.152], [-3.669, 6.274, 10.156], [1.221, 8.781, 10.149], [1.349, 6.326, 10.189], [-1.258, 1.965, 10.253], [2.175, 7.769, 11.658], [-0.736, 8.932, 11.673], [1.198, 4.905, 11.689], [-1.944, 5.85, 11.698], [0.202, 1.867, 11.706], [-0.859, 3.872, 12.568], [0.142, 6.892, 12.601], [2.231, 2.854, 12.605], [3.213, 5.834, 12.62], [-3.854, 4.872, 12.628], [-0.335, 5.376, 13.542], [2.709, 4.358, 13.549], [-1.344, 2.344, 13.578], [0.685, 8.394, 13.585], [-3.348, 6.386, 13.623], [0.676, 3.36, 14.31], [-2.333, 4.367, 14.324], [1.685, 6.379, 14.34], [-1.328, 7.387, 14.336], [4.711, 5.371, 14.347], [-1.336, 2.351, 16.154], [-0.325, 5.37, 16.153], [-3.347, 6.378, 16.16], [0.681, 8.391, 16.161], [2.695, 4.364, 16.158], [1.686, 6.376, 16.873], [-2.338, 4.368, 16.873], [4.709, 5.37, 16.877], [-1.333, 7.385, 16.876], [0.68, 3.357, 16.87], [2.192, 7.891, 17.859], [-1.835, 5.872, 17.865], [0.18, 1.845, 17.86], [-0.831, 8.898, 17.864], [1.183, 4.867, 17.861], [-3.849, 4.868, 18.758], [2.191, 2.856, 18.754], [-0.829, 3.858, 18.757], [3.199, 5.877, 18.758], [0.177, 6.881, 18.757], [2.191, 7.892, 19.65], [-1.837, 5.876, 19.654], [0.177, 1.845, 19.65], [-0.83, 8.893, 19.654], [1.184, 4.867, 19.649], [-2.338, 4.364, 20.637], [-1.334, 7.386, 20.636], [0.681, 3.355, 20.632], [4.708, 5.37, 20.636], [1.689, 6.38, 20.631], [0.682, 8.393, 21.355], [-3.349, 6.378, 21.356], [-1.333, 2.35, 21.355], [2.692, 4.363, 21.354], [-0.322, 5.373, 21.354]]}}], "notes_on_the_results": {"notes": ["the search could add or remove atoms at the chemical potentials given, as if from a reservoir, and the interface energy includes what that gained; had the two crystals been their only source, with pure elements left over, the same cells would give −2.23 J/m², or less if those elements reacted in turn"]}, "run_times": ["structure search with the learned potential PET-MAD (243 atoms): 2,028 s on 16 vCPUs (AMD EPYC).", "r²SCAN relaxation in our DFT code (243 atoms): 359 s on 16 vCPUs (AMD EPYC).", "r²SCAN single point in our DFT code (243 atoms): 463 s on 16 vCPUs (AMD EPYC)."]}